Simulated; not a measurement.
{"formula": "Sc12InAl3", "space_group": "P4/mmm", "property": "Bader charges", "method": {"name": "r²SCAN, with Bader's analysis of the density", "program": "our DFT code", "known_error": "In our tests on over 100 crystals, our DFT code's and VASP's mean charges of an element differed by 0.01 e in the median, and by about 0.3 e at most, in perchlorates, where our DFT code's match a calculation with all the electrons."}, "notes": ["A Bader charge is not an oxidation state: in a salt it's usually smaller, and in an alloy it also counts how the atoms share the space.", "Our own script averages the atoms' charges, and gives any maximum of the density on a bond between two like atoms of a non-metal or metalloid to those atoms.", "Electrons between the atoms, as in an electride, count as an atom's unless the density has a maximum there.", "The remaining notes are on the crystal's structure and ground state.", "r²SCAN can give a metal moments that are too large, or that the real one lacks, and can choose the wrong order."], "caution": "Some of these results are doubtful; see the notes after them.", "structure": {"cell": {"a": 4.464, "c": 17.841}, "sites": [["Sc", "1a", 0, 0, 0], ["Sc", "1b", 0, 0, 0.5], ["Sc", "2g", 0, 0, 0.2516], ["Sc", "4i", 0, 0.5, 0.1286], ["Sc", "4i", 0, 0.5, 0.3761], ["In", "1c", 0.5, 0.5, 0], ["Al", "1d", 0.5, 0.5, 0.5], ["Al", "2h", 0.5, 0.5, 0.2516]], "relaxed_in": "r²SCAN", "starting_structure": "a calculated one from the Alexandria database"}, "values": {"mean_charges_e": {"Sc": null, "In": -2.4, "Al": -2.38}, "mean_basin_volumes_Å3": {"Sc": 16.1, "In": 39.6, "Al": 37.1}, "electrons_outside_the_atoms_per_formula_unit": null}, "ground_state": {"method": "r²SCAN", "program": "our DFT code", "energy_above_hull_meV_per_atom": 31, "magnetic_order": "ferromagnetic"}, "notes_on_the_results": {"notes": ["The density has maxima away from the nuclei, whose 1.56 electrons per formula unit belong to no atom.", "Some are so faint that a small change of the density could remove them. Sc has +0.92 e with them and about +0.79 without, so its charge is not settled.", "The basins leave out 3% of the cell, where the density is under 0.001 electrons per bohr³ or belongs to no atom."]}, "run_times": {"this_property": ["Our DFT code, r²SCAN single point with Bader charges (16 atoms, 676 k-points, spin-polarised): 73 s on 16 vCPUs (AMD EPYC)."]}}